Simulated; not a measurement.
{"formula": "Mn2FeAl", "space_group": "P4mm", "property": "relaxed structure and formation energy", "method": {"name": "r²SCAN", "program": "dft", "known_error": "On magnetic metals in our tests, it missed measured formation enthalpies by 0.08 eV per atom and volumes by 2% on average. Its competing phases and elements may have used any of our builds. Put on one zero, their energies agreed within 0.13 meV per atom in nine of ten, but about one magnetic run in fifty ended in another state."}, "notes": ["A learned potential took the relaxation's first steps, and DFT finished it. No distortion of lower symmetry was looked for, except any that an order of spins or orbitals brings, so the crystal may be unstable against one.", "The hull is built from a list of measured and predicted phases of these elements, in the same method. Most of those were relaxed by a learned potential and then loosely by DFT, which in a few left the potential's cell as it was.", "In our tests the cohesive energies of 22 transition metals missed by 0.4 eV per atom on average, and a compound carries its elements' errors in proportion.", "The states at the Fermi level are averaged over about 0.1 eV.", "A label such as Mn1 counts that element's sites, in the structure's order.", "The formation energy is relative to antiferromagnetic δ-Mn (lower in r²SCAN than its usual form), ferromagnetic bcc Fe and fcc Al.", "r²SCAN puts the magnetic metals Cr, Fe and Co too low in energy beside many of their compounds, so one that has been made can seem unstable, most of all where that element is among its competing phases. In our tests, the formation energies of CoSb, Co₂P, Zr₂Co, HfCo₂, FeGe, FeSi and Cr₃Si lay about 0.1 to 0.2 eV per atom above measured ones, but those of Pt's alloys with Cr or Fe (CrPt₃, FePt, FePt₃ and Fe₃Pt) lay about as far below.", "r²SCAN can give a metal moments that are too large, or that the real one lacks, and can choose the wrong order.", "r²SCAN's large moments on Mn made several metals' volumes over 5% too large in our tests."], "values": {"formation_energy_eV_per_atom": -0.11, "energy_above_hull_meV_per_atom": 76, "cohesive_energy_eV_per_atom": 3.79, "band_gap_eV": 0.0, "states_at_fermi_level_per_eV_per_atom": 0.47, "unenhanced_sommerfeld_coefficient_mJ_per_K2_per_mol_of_atoms": 1.1, "density_g_per_cm3": 5.96, "volume_Å3_per_atom": 13.41, "magnetic_order": "ferrimagnetic", "kind_of_order_is_decided_in_this_method": true, "net_moment_μB_per_formula_unit": 3.12, "dimensions_of_bonding": 3, "is_polar": true, "nearest_neighbours_Å": {"Fe–Al": 2.61, "Mn–Al": 2.63, "Mn–Fe": 2.67}, "neighbours": {"Mn1": "4 Al at 2.63 Å and 8 Mn (4 at 2.67 and 4 at 2.71 Å) [cuboctahedron]", "Mn2": "4 Fe at 2.67 Å and 8 Mn (4 at 2.67 and 4 at 2.71 Å) [cuboctahedron]", "Fe": "4 Al at 2.61 Å, 4 Mn at 2.67 Å and 4 Fe at 2.71 Å [cuboctahedron]", "Al": "4 Fe at 2.61 Å, 4 Mn at 2.63 Å and 4 Al at 2.71 Å [cuboctahedron]"}, "lowest_mixture_of_other_formulas": [{"formula": "Mn3Al", "space_group": "I4/mmm", "share_of_atoms": 0.667, "formation_energy_eV_per_atom": -0.186, "structure_is_from": "our own calculations"}, {"formula": "Fe3Al", "space_group": "R-3m", "share_of_atoms": 0.333, "formation_energy_eV_per_atom": -0.188, "structure_is_from": "our own calculations"}], "energy_above_that_mixture_meV_per_atom": 76}, "structure": {"cell": {"a": 2.711, "c": 7.301}, "sites": [["Mn", "1a", 0, 0, 0], ["Mn", "1b", 0.5, 0.5, 0.2546], ["Fe", "1a", 0, 0, 0.5091], ["Al", "1b", 0.5, 0.5, 0.7524]], "relaxed_in": "r²SCAN", "before_relaxation": {"source": "a calculated one from the Alexandria database", "space_group": "P4mm", "cell": {"a": 2.616, "c": 6.877}, "sites": [["Mn", "1a", 0, 0, 0], ["Mn", "1b", 0.5, 0.5, 0.2473], ["Fe", "1a", 0, 0, 0.4792], ["Al", "1b", 0.5, 0.5, 0.7355]]}}, "notes_on_the_results": {"notes": ["Another structure of this formula, one built by analogy with a form of Co₂FeAl, in space group Fm-3m, lies 18 meV per atom below the crystal. That structure has a formation energy of −0.128 eV per atom and 12.8 Å³ per atom, and is listed with 4 atoms in its primitive cell. On its own mesh of k-points, that structure's gap is zero in r²SCAN."]}, "run_times": {"relaxation_and_ground_state": ["The learned potential PET-OMat, first guess at the structure, which DFT may not use (4 atoms): 9 s on 4 vCPUs (AMD EPYC).", "r²SCAN single point, 21 runs (spin-polarised): from 8 s (4 atoms, 800 k-points, light settings) to 21 s (8 atoms, 512 k-points, light settings) on 4 vCPUs (AMD EPYC), summing to 4.8 min.", "r²SCAN single point, 4 runs (8 atoms, spin-polarised, light settings): from 7 s (384 k-points) to 11 s (486 k-points) on 16 vCPUs (AMD EPYC), summing to 39 s.", "r²SCAN relaxation, 4 runs (4 atoms, spin-polarised): from 13 s (726 k-points, 2 steps) to 57 s (768 k-points, 14 steps) on 4 vCPUs (AMD EPYC), summing to 1.9 min.", "r²SCAN relaxation, 4 runs (spin-polarised): from 9 s (8 atoms, 392 k-points, 2 steps) to 26 s (4 atoms, 3,888 k-points, 5 steps) on 16 vCPUs (AMD EPYC), summing to 81 s.", "r²SCAN single point (8 atoms, 400 k-points, spin-polarised, light settings): 68 s on 4 vCPUs (AMD EPYC).", "r²SCAN single point with band energies (4 atoms, 3,888 k-points, bands at 355 k-points, spin-polarised): 20 s on 16 vCPUs (AMD EPYC).", "Together these used 69 vCPU-minutes."]}}